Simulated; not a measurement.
{"formula": "Gd2RuOsP2O2", "space_group": "P-4m2", "property": "plasma frequency and Fermi velocity", "method": {"name": "r²SCAN", "program": "The DFT code and BoltzTraP2 26.3.1", "known_error": "In our tests on 28 metals, its plasma frequencies missed the measured ones by 13% in the median and were mostly too high, most of all in the magnets Fe and FeSn, at 1.7 and 2.6 times the measured."}, "notes": ["BoltzTraP2 interpolated the bands from 661 irreducible k-points. The sums over the Fermi surface are at 300 K, without spin–orbit coupling. The plasma frequency is Drude's, unscreened. All electrons are taken to have one mean free path λ, which isn't calculated. Correlations that make electrons heavier are left out.", "These are the figures of the magnetic order that is given, and can change much with that order.", "The remaining notes are on the crystal's structure and ground state.", "r²SCAN can choose the wrong magnetic order in a metal."], "values": {"plasma_frequency_eV": 2.93, "rms_fermi_velocity_1e5_m_per_s": 5.03, "resistivity_times_mean_free_path_1e-16_ohm_m2": 30.5, "lowest_plasma_frequency_eV": 0.37, "highest_plasma_frequency_eV": 3.58, "resistivity_times_mean_free_path_along_best_axis_1e-16_ohm_m2": 20.5, "resistivity_times_mean_free_path_along_worst_axis_1e-16_ohm_m2": null}, "structure": {"cell": {"a": 3.986, "c": 8.051}, "sites": [["Gd", "2g", 0, 0.5, 0.3625], ["Ru", "1a", 0, 0, 0], ["Os", "1b", 0.5, 0.5, 0], ["P", "2g", 0, 0.5, 0.8516], ["O", "1c", 0.5, 0.5, 0.5], ["O", "1d", 0, 0, 0.5]], "relaxed_in": "r²SCAN", "starting_structure": "a calculated one from the Open Quantum Materials Database"}, "ground_state": {"method": "r²SCAN", "program": "dft", "energy_above_hull_meV_per_atom": 0, "magnetic_order": "antiferromagnetic"}, "notes_on_the_results": {"notes": ["The plasma frequency is 3.58 eV in the ab plane and 0.37 along c, with a root mean square of 2.93. On their own k-mesh, these sums have 0.21 states per eV and atom at the Fermi level.", "The resistivity times λ is 20.5 × 10⁻¹⁶ Ω m² in the ab plane and 1800 along c, with a harmonic mean of 30.5. A product of over 999 isn't given as a value, since it is only rough, and the k-mesh's noise can make it far too low."]}, "run_times": {"this_property": ["r²SCAN single point with band energies, 5 runs (8 atoms, 648 k-points, spin-polarised): from 25 s (bands at 107 k-points) to 53 s (bands at 320 k-points) on 16 vCPUs (Intel Xeon), summing to 3.3 min.", "BoltzTraP2, band interpolation and Boltzmann transport, 3 runs (8 atoms, 12 bands): from 5 s (107 irreducible k-points) to 7 s (661 irreducible k-points) on 4 vCPUs (AMD EPYC), summing to 18 s.", "Together these used 54 vCPU-minutes."]}}